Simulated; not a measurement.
{"series": "X–H → H in one of that atom's back bonds (X is the site's own atom), at the dangling bond that H123 leaves in a stack of SiO₂ on Si(110), and in stacks of the same bonding, by the channel's share of Ge", "what_changes": "the channel's share of Ge", "about": "These values are gathered from the members' own records, and the series may have further members that aren't given here. A pair of members is compared in the methods that have both. The methods disagree on it if two put it in opposite orders, each by more than any stated margin, and it's otherwise too close to tell if one is within that margin. Signs are counted likewise. A percentage is null where the mean size is within the margin. Agreement between methods doesn't show that they're right.", "quantities": [{"quantity": "the barrier from the start, in eV", "methods_and_checks": ["Plane-wave PAW DFT, with waves that fade out about a cutoff of 510 eV and end at 561, the one k-point (¼, ¼, ¼) and 0.01 eV of Gaussian smearing. A learned potential proposed each route, and r²SCAN and HSE06 each relaxed its ends and its elastic band, unless a member's note says otherwise. The other hybrids are single points on HSE06's path, and the other functionals on r²SCAN's. Each member has its own lowest route, so the partner atoms can differ, as well as what the series changes. A route has a start and an end. Each is this route's own local minimum, with the reactants or the products side by side, and their lowest form can lie well under it. Against 10 measured activation energies of H₂'s reaction with dangling bonds and of the H's loss, with zero-point terms, HSE06 was 0.35 eV off on average (16% of their size). That missed our marks, but beat predicting no change between like cases. The others' mean misses were: HISS 0.36 eV (17%), r²SCAN 0.39 eV (18%). At the Si and Ge of a channel, its barriers counted from H₂ in the gas were on average 0.33 eV too low (21%), and its energies to free an H atom 0.48 eV too high (18%). Some of the measured barriers count from H₂ dissolved in the oxide, which could move that first error by 0.1 eV (6%) either way. Those are all in Si, SiGe, SiC or SiO₂, and no other material's, passivant's or step's energy was checked."], "members": [{"member": "0%: a dangling bond on Si, backed by two O and one Si, with Si", "note": "In HSE06 and r²SCAN H232 ends on Si113 alone, and not midway in a bond.", "HSE06": 2.75, "HISS": 2.91, "r²SCAN": 2.62, "RPBE": 2.5}, {"member": "25%: a dangling bond on Si, backed by two O and one Si, with Si₀.₇₅Ge₀.₂₅", "note": "In HSE06 and r²SCAN H232 ends on Si113 alone, and not midway in a bond.", "HSE06": 2.75, "HISS": 2.91, "r²SCAN": 2.62, "RPBE": 2.49}], "agreement": {"margin": 0.05, "all methods": {"on_each_member's_sign": {"agree": 2, "disagree": 0}, "on_each_pair's_order": {"agree": 0, "disagree": 0, "too_close_to_tell": 1}}, "HISS against HSE06": {"on_each_member's_sign": {"agree": 2, "disagree": 0}, "on_each_pair's_order": {"agree": 0, "disagree": 0, "too_close_to_tell": 1}, "mean_difference": 0.16, "mean_absolute_difference_as_percent_of_the_mean_size": 5.8, "mean_absolute_difference_in_changes_between_members_as_percent_of_their_mean_size": null}, "r²SCAN against HSE06": {"on_each_member's_sign": {"agree": 2, "disagree": 0}, "on_each_pair's_order": {"agree": 0, "disagree": 0, "too_close_to_tell": 1}, "mean_difference": -0.13, "mean_absolute_difference_as_percent_of_the_mean_size": 4.7, "mean_absolute_difference_in_changes_between_members_as_percent_of_their_mean_size": null}, "RPBE against HSE06": {"on_each_member's_sign": {"agree": 2, "disagree": 0}, "on_each_pair's_order": {"agree": 0, "disagree": 0, "too_close_to_tell": 1}, "mean_difference": -0.255, "mean_absolute_difference_as_percent_of_the_mean_size": 9.3, "mean_absolute_difference_in_changes_between_members_as_percent_of_their_mean_size": null}}}, {"quantity": "the reverse barrier, in eV", "methods_and_checks": ["Plane-wave PAW DFT, with waves that fade out about a cutoff of 510 eV and end at 561, the one k-point (¼, ¼, ¼) and 0.01 eV of Gaussian smearing. A learned potential proposed each route, and r²SCAN and HSE06 each relaxed its ends and its elastic band, unless a member's note says otherwise. The other hybrids are single points on HSE06's path, and the other functionals on r²SCAN's. Each member has its own lowest route, so the partner atoms can differ, as well as what the series changes. A route has a start and an end. Each is this route's own local minimum, with the reactants or the products side by side, and their lowest form can lie well under it. Against 10 measured activation energies of H₂'s reaction with dangling bonds and of the H's loss, with zero-point terms, HSE06 was 0.35 eV off on average (16% of their size). That missed our marks, but beat predicting no change between like cases. The others' mean misses were: HISS 0.36 eV (17%), r²SCAN 0.39 eV (18%). At the Si and Ge of a channel, its barriers counted from H₂ in the gas were on average 0.33 eV too low (21%), and its energies to free an H atom 0.48 eV too high (18%). Some of the measured barriers count from H₂ dissolved in the oxide, which could move that first error by 0.1 eV (6%) either way. Those are all in Si, SiGe, SiC or SiO₂, and no other material's, passivant's or step's energy was checked."], "members": [{"member": "0%: a dangling bond on Si, backed by two O and one Si, with Si", "note": "In HSE06 and r²SCAN H232 ends on Si113 alone, and not midway in a bond.", "HSE06": 0.97, "HISS": 0.98, "r²SCAN": 0.83, "RPBE": 0.88}, {"member": "25%: a dangling bond on Si, backed by two O and one Si, with Si₀.₇₅Ge₀.₂₅", "note": "In HSE06 and r²SCAN H232 ends on Si113 alone, and not midway in a bond.", "HSE06": 1.0, "HISS": 1.0, "r²SCAN": 0.87, "RPBE": 0.9}], "agreement": {"margin": 0.05, "all methods": {"on_each_member's_sign": {"agree": 2, "disagree": 0}, "on_each_pair's_order": {"agree": 0, "disagree": 0, "too_close_to_tell": 1}}, "HISS against HSE06": {"on_each_member's_sign": {"agree": 2, "disagree": 0}, "on_each_pair's_order": {"agree": 0, "disagree": 0, "too_close_to_tell": 1}, "mean_difference": 0.005, "mean_absolute_difference_as_percent_of_the_mean_size": 0.5, "mean_absolute_difference_in_changes_between_members_as_percent_of_their_mean_size": null}, "r²SCAN against HSE06": {"on_each_member's_sign": {"agree": 2, "disagree": 0}, "on_each_pair's_order": {"agree": 0, "disagree": 0, "too_close_to_tell": 1}, "mean_difference": -0.135, "mean_absolute_difference_as_percent_of_the_mean_size": 13.7, "mean_absolute_difference_in_changes_between_members_as_percent_of_their_mean_size": null}, "RPBE against HSE06": {"on_each_member's_sign": {"agree": 2, "disagree": 0}, "on_each_pair's_order": {"agree": 0, "disagree": 0, "too_close_to_tell": 1}, "mean_difference": -0.095, "mean_absolute_difference_as_percent_of_the_mean_size": 9.6, "mean_absolute_difference_in_changes_between_members_as_percent_of_their_mean_size": null}}}, {"quantity": "the reaction energy, in eV", "methods_and_checks": ["Plane-wave PAW DFT, with waves that fade out about a cutoff of 510 eV and end at 561, the one k-point (¼, ¼, ¼) and 0.01 eV of Gaussian smearing. A learned potential proposed each route, and r²SCAN and HSE06 each relaxed its ends and its elastic band, unless a member's note says otherwise. The other hybrids are single points on HSE06's path, and the other functionals on r²SCAN's. Each member has its own lowest route, so the partner atoms can differ, as well as what the series changes. A route has a start and an end. Each is this route's own local minimum, with the reactants or the products side by side, and their lowest form can lie well under it. Against 10 measured activation energies of H₂'s reaction with dangling bonds and of the H's loss, with zero-point terms, HSE06 was 0.35 eV off on average (16% of their size). That missed our marks, but beat predicting no change between like cases. The others' mean misses were: HISS 0.36 eV (17%), r²SCAN 0.39 eV (18%). At the Si and Ge of a channel, its barriers counted from H₂ in the gas were on average 0.33 eV too low (21%), and its energies to free an H atom 0.48 eV too high (18%). Some of the measured barriers count from H₂ dissolved in the oxide, which could move that first error by 0.1 eV (6%) either way. Those are all in Si, SiGe, SiC or SiO₂, and no other material's, passivant's or step's energy was checked."], "members": [{"member": "0%: a dangling bond on Si, backed by two O and one Si, with Si", "note": "In HSE06 and r²SCAN H232 ends on Si113 alone, and not midway in a bond.", "HSE06": 1.78, "HISS": 1.93, "r²SCAN": 1.79, "RPBE": 1.62}, {"member": "25%: a dangling bond on Si, backed by two O and one Si, with Si₀.₇₅Ge₀.₂₅", "note": "In HSE06 and r²SCAN H232 ends on Si113 alone, and not midway in a bond.", "HSE06": 1.75, "HISS": 1.9, "r²SCAN": 1.75, "RPBE": 1.59}], "agreement": {"margin": 0.05, "all methods": {"on_each_member's_sign": {"agree": 2, "disagree": 0}, "on_each_pair's_order": {"agree": 0, "disagree": 0, "too_close_to_tell": 1}}, "HISS against HSE06": {"on_each_member's_sign": {"agree": 2, "disagree": 0}, "on_each_pair's_order": {"agree": 0, "disagree": 0, "too_close_to_tell": 1}, "mean_difference": 0.15, "mean_absolute_difference_as_percent_of_the_mean_size": 8.5, "mean_absolute_difference_in_changes_between_members_as_percent_of_their_mean_size": null}, "r²SCAN against HSE06": {"on_each_member's_sign": {"agree": 2, "disagree": 0}, "on_each_pair's_order": {"agree": 0, "disagree": 0, "too_close_to_tell": 1}, "mean_difference": 0.005, "mean_absolute_difference_as_percent_of_the_mean_size": 0.3, "mean_absolute_difference_in_changes_between_members_as_percent_of_their_mean_size": null}, "RPBE against HSE06": {"on_each_member's_sign": {"agree": 2, "disagree": 0}, "on_each_pair's_order": {"agree": 0, "disagree": 0, "too_close_to_tell": 1}, "mean_difference": -0.16, "mean_absolute_difference_as_percent_of_the_mean_size": 9.1, "mean_absolute_difference_in_changes_between_members_as_percent_of_their_mean_size": null}}}, {"quantity": "the top's height over the separated reactants, with the site neutral, any molecule in the gas and any carrier at the band edge of the material that each member names, in eV", "methods_and_checks": ["Plane-wave PAW DFT, with waves that fade out about a cutoff of 510 eV and end at 561, the one k-point (¼, ¼, ¼) and 0.01 eV of Gaussian smearing. A learned potential proposed each route, and r²SCAN and HSE06 each relaxed its ends and its elastic band, unless a member's note says otherwise. The other hybrids are single points on HSE06's path, and the other functionals on r²SCAN's. Each member has its own lowest route, so the partner atoms can differ, as well as what the series changes. A route has a start and an end. Each is this route's own local minimum, with the reactants or the products side by side, and their lowest form can lie well under it. Against 10 measured activation energies of H₂'s reaction with dangling bonds and of the H's loss, with zero-point terms, HSE06 was 0.35 eV off on average (16% of their size). That missed our marks, but beat predicting no change between like cases. The others' mean misses were: HISS 0.36 eV (17%), r²SCAN 0.39 eV (18%). At the Si and Ge of a channel, its barriers counted from H₂ in the gas were on average 0.33 eV too low (21%), and its energies to free an H atom 0.48 eV too high (18%). Some of the measured barriers count from H₂ dissolved in the oxide, which could move that first error by 0.1 eV (6%) either way. Those are all in Si, SiGe, SiC or SiO₂, and no other material's, passivant's or step's energy was checked."], "members": [{"member": "0%: a dangling bond on Si, backed by two O and one Si, with Si", "note": "In HSE06 and r²SCAN H232 ends on Si113 alone, and not midway in a bond.", "HSE06": 2.75, "HISS": 2.91, "r²SCAN": 2.62, "RPBE": 2.5}, {"member": "25%: a dangling bond on Si, backed by two O and one Si, with Si₀.₇₅Ge₀.₂₅", "note": "In HSE06 and r²SCAN H232 ends on Si113 alone, and not midway in a bond.", "HSE06": 2.75, "HISS": 2.9, "r²SCAN": 2.62, "RPBE": 2.49}], "agreement": {"margin": 0.05, "all methods": {"on_each_member's_sign": {"agree": 2, "disagree": 0}, "on_each_pair's_order": {"agree": 0, "disagree": 0, "too_close_to_tell": 1}}, "HISS against HSE06": {"on_each_member's_sign": {"agree": 2, "disagree": 0}, "on_each_pair's_order": {"agree": 0, "disagree": 0, "too_close_to_tell": 1}, "mean_difference": 0.155, "mean_absolute_difference_as_percent_of_the_mean_size": 5.6, "mean_absolute_difference_in_changes_between_members_as_percent_of_their_mean_size": null}, "r²SCAN against HSE06": {"on_each_member's_sign": {"agree": 2, "disagree": 0}, "on_each_pair's_order": {"agree": 0, "disagree": 0, "too_close_to_tell": 1}, "mean_difference": -0.13, "mean_absolute_difference_as_percent_of_the_mean_size": 4.7, "mean_absolute_difference_in_changes_between_members_as_percent_of_their_mean_size": null}, "RPBE against HSE06": {"on_each_member's_sign": {"agree": 2, "disagree": 0}, "on_each_pair's_order": {"agree": 0, "disagree": 0, "too_close_to_tell": 1}, "mean_difference": -0.255, "mean_absolute_difference_as_percent_of_the_mean_size": 9.3, "mean_absolute_difference_in_changes_between_members_as_percent_of_their_mean_size": null}}}]}